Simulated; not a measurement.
{"formula": "CdInPSe", "space_group": "R3m", "property": "point defect", "of": {"defect": "Dy on Cd's site"}, "method": {"name": "HSE06 supercell at one k-point, with the atoms held where r²SCAN+rVV10 left them after a search in PBEsol, and corrected for its size, with the 4f electrons of Dy held in the core, as many as Dy³⁺ has", "program": "VASP 6.6.1, with our DFT code for the band gap and the permittivities, and pydefect 0.10.1 for the correction", "known_error": "This sort of defect wasn't checked systematically, but donors' levels deeper than 0.1 eV were 0.3 eV from measured ones on average, and anion vacancies' 0.5 eV; any level at which the 4f shell of Dy gains or loses an electron is missing, and so is any charge that needs one."}, "notes": ["Charges from +1 to −1 were calculated, in a supercell of 48 atoms whose images lie 11.2 Å apart. There, at one mean-value k-point, away from Γ, VASP relaxed eleven defect structures with PBEsol, and then, with r²SCAN+rVV10, the best at each charge that the defect held. A relaxation stops, often at its first step in the second functional, once it is predicted to gain under 4 meV more in the first or 8 meV in the second, and that gain is counted. One that runs out of steps may have up to 50 meV left. The size correction (after Kumagai and Oba) uses a static permittivity of 11.3 to 11.4 by axis.", "Only the nearest neighbours are listed, so longer bonds may be left out.", "A shallow level's depth isn't the hybrid's own, since the model takes its mass and permittivity from the study in r²SCAN."], "caution": "Some of these results are doubtful; see the notes after them.", "structure": {"cell": {"a": 4.211, "c": 20.953}, "sites": [["Cd", "3a", 0, 0, 0], ["In", "3a", 0, 0, 0.4903], ["P", "3a", 0, 0, 0.1207], ["Se", "3a", 0, 0, 0.6165]], "relaxed_in": "r²SCAN+rVV10", "starting_structure": "a calculated one, made by putting other elements into a structure from the Materials Project or the Crystallography Open Database and relaxing it with the learned potential PET-OMat"}, "values": {"host_band_gap_eV": 1.36, "stable_charges": [1, 0], "transition_levels": [{"charges": "+1/0", "above_valence_band_eV": 1.35, "below_conduction_band_eV": 0.01, "kind": "shallow donor"}]}, "ground_state": {"method": "r²SCAN+rVV10", "program": "our DFT code", "energy_above_hull_meV_per_atom": 18, "magnetic_order": "none"}, "notes_on_the_results": {"notes": ["VASP then ran HSE06 on two of the defect's structures and on the perfect cell, with the atoms held. Those are the states that were stable in r²SCAN or might become so, and the hybrid hasn't tested any other charge. The valence-band top is the perfect cell's highest level, moved by r²SCAN's step from its k-point to the true top, and the gap of 1.4 eV is HSE06's by our DFT code.", "As the Fermi level rises through the gap, the defect's charge goes from +1 to 0. (+1/0) is shallow: no deeper state of its electron was found, and a hydrogen-like model with a calculated band mass of 0.098 free-electron masses binds it by roughly 0.01 eV. No negative state was found to be stable in the gap.", "Counting from the valence-band top, the study from r²SCAN+rVV10's energies, in the same gap, has (+1/0) shallow, about 0.01 eV from the conduction-band bottom by a hydrogen-like model.", "At a charge of +1, it has 1 P at 2.70 Å and 3 Se at 2.71 Å, where Cd had 1 P at 2.53 Å and 3 Se at 2.65 Å.", "In HSE06 some of the charge is in a band at a charge of 0, so that state is left out.", "The 4f electrons of Dy are held in the core, so any band edge, level or trapping that they would bring is left out. At a charge of −1 the extra electrons spread widely from each of the search's usual starting structures that settled in PBEsol, whose conduction band lies too low. So four distorted starting structures were relaxed again at a k-point where that band lies 0.36 eV higher. The lowest structure that kept those electrons localised was relaxed in r²SCAN+rVV10 at the usual k-point, but gave no such state there. A DX centre isn't ruled out.", "These further numbers aren't settled. A state at a charge of 0 isn't counted, since some of the charge is in a band. If it is counted, then by HSE06's own states, at +1 and 0, (+1/0) lies 0.85 eV inside the conduction band. The energy of so spread an electron depends on the cell. At its one k-point, the perfect crystal's lowest empty level lies 1.11 eV above the conduction-band bottom, and the electron gains up to 0.10 eV by exchange with itself.", "The remaining notes are on the crystal's structure and ground state.", "At its size, the gap in r²SCAN+rVV10 is typically 20 to 40% too narrow, by our tests, and can be under half the real one."]}, "run_times": {"this_property": ["Our DFT code, r²SCAN single point, 2 runs (4 atoms): 6 s (108 k-points) and 8 s (392 k-points) on 4 vCPUs (AMD EPYC).", "Our DFT code, r²SCAN single point with band energies, 5 runs (4 atoms): from 7 s (242 k-points, bands at 12 k-points) to 17 s (242 k-points, bands at 150 k-points) on 4 vCPUs (AMD EPYC), summing to 50 s.", "Our DFT code, HSE06 single point with band energies (4 atoms, 196 k-points, bands at 1 k-point): 36 s on 16 vCPUs (AMD EPYC).", "Our DFT code, r²SCAN DFPT Γ-point phonons, permittivity and Born charges with their ground state (4 atoms, 242 k-points, 1,323-point k-mesh for the density and further k-points of its own for the field's response): 41 s on 16 vCPUs (AMD EPYC).", "pydefect, finite-size charge corrections, 12 runs: 2 to 3 s each on 4 vCPUs, summing to 32 s.", "Its runs, timed or not, include those on the perfect crystal, and the semilocal search for the defect's structures."]}}